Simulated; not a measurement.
{"formula": "Y3NiZn3", "space_group": "Imm2", "property": "electric field gradients and quadrupole couplings", "method": {"name": "r²SCAN", "program": "our DFT code", "known_error": "In our tests on 74 crystals, none a known magnet or with a U, 83 quadrupole couplings lay typically 10% from the measured ones, but small ones can be far off, and in four salts with nearly degenerate d orbitals Fe's Mössbauer splittings were mostly 1.6 to 3 times too large."}, "notes": ["The gradients are for atoms at rest. Vzz is the tensor's principal value of largest size. A coupling is the size of eQVzz/h, for the isotope's tabulated quadrupole moment Q (Stone, IAEA, INDC(NDS)-0833, 2021). A site's number counts its element's sites in the structure's order.", "The gradient at Ni is less sure than the known error says. In our repeats of gradients over 0.3 × 10²¹ V/m² that passed our other checks, our DFT code's and VASP's sizes differed by over a quarter at 17 of 48 sites of Ni and 12 of 44 of Ir, against 4% of all others.", "The gradients are those of the magnetic state, whose order, uneven filling of the orbitals or slight distortion can give a site a gradient or an asymmetry that the structure's symmetry forbids. Where it makes a site's atoms differ, the largest is given. An NQR line leaves out the hyperfine field of that order, which would split it."], "caution": "Some of these results are doubtful; see the notes after them.", "values": {"sites": {"Y1": {"Vzz_1e21_V_per_m2": -3.83, "asymmetry": 0.03}, "Y2": {"Vzz_1e21_V_per_m2": -2.58, "asymmetry": 0.05}, "Y3": {"Vzz_1e21_V_per_m2": 3.02, "asymmetry": 0.39}, "Ni": {"Vzz_1e21_V_per_m2": 5.46, "asymmetry": 0.5, "isotope": "61Ni", "quadrupole_coupling_size_MHz": 21.4, "highest_NQR_line_MHz": 11.1}, "Zn1": {"Vzz_1e21_V_per_m2": 7.46, "asymmetry": 0.62, "Vzz_axis": "along a", "isotope": "67Zn", "quadrupole_coupling_size_MHz": 22.0, "highest_NQR_line_MHz": 6.2}, "Zn2": {"Vzz_1e21_V_per_m2": 5.65, "asymmetry": 0.33, "Vzz_axis": "along a", "isotope": "67Zn", "quadrupole_coupling_size_MHz": 16.7, "highest_NQR_line_MHz": 4.9}, "Zn3": {"Vzz_1e21_V_per_m2": 7.0, "asymmetry": 0.38, "Vzz_axis": "along a", "isotope": "67Zn", "quadrupole_coupling_size_MHz": 20.6, "highest_NQR_line_MHz": 6.03}}}, "structure": {"cell": {"a": 3.763, "b": 4.33, "c": 18.34}, "sites": [["Y", "2a", 0, 0, 0], ["Y", "2a", 0, 0, 0.3703], ["Y", "2b", 0, 0.5, 0.1738], ["Ni", "2b", 0, 0.5, 0.6112], ["Zn", "2a", 0, 0, 0.544], ["Zn", "2a", 0, 0, 0.8188], ["Zn", "2b", 0, 0.5, 0.7421]], "relaxed_in": "r²SCAN", "starting_structure": "a guess, made by putting other elements into a known structure and scaling its cell"}, "ground_state": {"method": "r²SCAN", "program": "our DFT code", "energy_above_hull_meV_per_atom": 36, "magnetic_order": "ferromagnetic", "kind_of_order_is_decided_in_this_method": false}, "notes_on_the_results": {"notes": ["At Y1, Y2, Y3 and Ni, a coarser mesh of k-points may change the gradient by up to a quarter, or by 0.04 × 10²¹ V/m² where it is small.", "The remaining notes are on the crystal's structure and ground state.", "The magnetic order is undecided, since a rougher run with opposed spins, which are slight within the atomic spheres, ended near or below parallel spins and wasn't followed up. DFT often gives a metal weak moments that the real one lacks, so this one's may not be real."]}, "run_times": {"this_property": ["Our DFT code, r²SCAN single point with electric field gradients, 2 runs (7 atoms, spin-polarised): 3.2 min (1,296 k-points) and 3.9 min (3,072 k-points) on 16 vCPUs (AMD EPYC)."]}}